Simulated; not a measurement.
{"formula": "Ni2VTe2Se", "space_group": "P2_1/m", "property": "relaxed structure and formation energy", "method": {"name": "r²SCAN+rVV10", "program": "dft", "known_error": "On layered crystals in our tests, it missed measured formation enthalpies by 0.08 eV per atom and volumes by 1.9% on average. Its competing phases and elements may have used any of our builds. Put on one zero, their energies agreed within 0.13 meV per atom in nine of ten, but about one magnetic run in fifty ended in another state."}, "notes": ["The values with spin–orbit coupling rest on a further run, with no atom moved and the spins started along c. All the others leave it out.", "The hull is built from a list of measured and predicted phases of these elements, in the same method. Most of those were relaxed by a learned potential and then loosely by DFT, which in a few left the potential's cell as it was.", "In our tests the cohesive energies of 22 transition metals missed by 0.4 eV per atom on average, and a compound carries its elements' errors in proportion.", "The states at the Fermi level are averaged over about 0.1 eV.", "A label such as Ni1 counts that element's sites, in the structure's order.", "Our list of phases has no other structure of this formula, so none was compared.", "Without a U, r²SCAN+rVV10 can turn an insulating sulfide or selenide with moments into a metal, as r²SCAN did GaV₄S₈ in our tests, though most such metals had no gap in HSE06 either.", "r²SCAN+rVV10 can give a metal moments that are too large, or that the real one lacks, and can choose the wrong order."], "structure": {"cell": {"a": 7.339, "b": 3.648, "c": 10.133, "beta": 109.42}, "sites": [["Ni", "2e", 0.0428, 0.25, 0.4359], ["Ni", "2e", 0.5877, 0.25, 0.089], ["V", "2e", 0.2127, 0.25, 0.7025], ["Te", "2e", 0.5889, 0.25, 0.8382], ["Te", "2e", 0.7163, 0.25, 0.493], ["Se", "2e", 0.923, 0.25, 0.1896]], "relaxed_in": "r²SCAN+rVV10", "before_relaxation": {"source": "a calculated one from the Open Quantum Materials Database", "space_group": "P2_1/m", "cell": {"a": 7.32, "b": 3.605, "c": 10.172, "beta": 108.84}, "sites": [["Ni", "2e", 0.0443, 0.25, 0.4339], ["Ni", "2e", 0.5946, 0.25, 0.0903], ["V", "2e", 0.2143, 0.25, 0.703], ["Te", "2e", 0.5902, 0.25, 0.835], ["Te", "2e", 0.7056, 0.25, 0.4865], ["Se", "2e", 0.932, 0.25, 0.1891]]}}, "values": {"formation_energy_eV_per_atom": -0.427, "energy_above_hull_meV_per_atom": 66, "cohesive_energy_eV_per_atom": 4.17, "band_gap_eV": 0.0, "states_at_fermi_level_per_eV_per_atom": 0.4, "unenhanced_sommerfeld_coefficient_mJ_per_K2_per_mol_of_atoms": 0.94, "density_g_per_cm3": 6.52, "volume_Å3_per_atom": 21.32, "magnetic_order": "antiferromagnetic", "kind_of_order_is_decided_in_this_method": true, "net_moment_μB_per_formula_unit": 0.0, "formation_energy_with_spin_orbit_eV_per_atom": -0.423, "band_gap_with_spin_orbit_eV": 0.0, "states_at_fermi_level_with_spin_orbit_per_eV_per_atom": 0.41, "dimensions_of_bonding": 2, "is_polar": false, "nearest_neighbours_Å": {"Ni–Se": 2.33, "Ni–Te": 2.47, "V–Se": 2.5}, "neighbours": {"Ni1": "1 Se at 2.35 Å, 2 Ni at 2.44 Å, 3 Te (2 at 2.47 and 1 at 2.65 Å) and 3 V (1 at 2.57 and 2 at 2.66 Å)", "Ni2": "1 Se at 2.33 Å, 3 Te (2 at 2.49 and 1 at 2.54 Å), 2 Ni at 2.59 Å and 2 V at 2.81 Å [NiSeTe₃ tetrahedron, angles 94 to 118°]", "V": "2 Se at 2.50 Å, 5 Ni (1 at 2.57, 2 at 2.66 and 2 at 2.81 Å) and 3 Te (1 at 2.64 and 2 at 2.86 Å) [1 more Te at 3.55 Å]", "Te1": "3 Ni (2 at 2.49 and 1 at 2.54 Å) and 1 V at 2.64 Å", "Te2": "3 Ni (2 at 2.47 and 1 at 2.65 Å) and 2 V at 2.86 Å", "Se": "2 Ni at 2.33 and 2.35 Å and 2 V at 2.50 Å"}, "shortest_distances_of_other_pairs_Å": {"V–V": 3.65}, "lowest_mixture_of_other_formulas": [{"formula": "NiTe", "space_group": "R3m", "share_of_atoms": 0.667, "formation_energy_eV_per_atom": -0.208, "structure_is_by_analogy": true}, {"formula": "VSe", "space_group": "P6_3/mmc", "share_of_atoms": 0.333, "formation_energy_eV_per_atom": -1.064, "structure_is_from": "the Materials Project"}], "energy_above_that_mixture_meV_per_atom": 66}, "notes_on_the_results": {"notes": ["DFT reaches this structure both by itself and after a learned potential has taken the relaxation's first steps. No distortion of lower symmetry was looked for, except any that an order of spins or orbitals brings, so the crystal may be unstable against one.", "Through its 3 Te and 1 Se, Ni1 shares edges with 2 Ni and 3 V, and corners with 3 Ni (Ni–Te/Se–Ni 95 to 116°) and 2 V. Through its 3 Te and 1 Se, Ni2 shares edges with 2 Ni and 2 V, and corners with 3 Ni (Ni–Te/Se–Ni 94 to 116°) and 1 V. Through its 3 Te and 2 Se, V shares edges with 5 Ni and 2 V, and corners with 3 Ni.", "The strongest bonds, judged by their lengths, form layers, and the shortest contact between those is Te–Te at 3.70 Å.", "The formation energy is relative to ferromagnetic fcc Ni, bcc V, trigonal Te and trigonal Se."]}, "run_times": {"relaxation_and_ground_state": ["The learned potential PET-OMat, first guess at the structure, which DFT may not use (12 atoms): 11 s on 4 vCPUs (AMD EPYC).", "r²SCAN+rVV10 single point, 2 runs (12 atoms, 48 k-points, spin-polarised): 82 s to 1.7 min each on 4 vCPUs (AMD EPYC).", "r²SCAN+rVV10 relaxation, 5 runs (spin-polarised): from 17 s (12 atoms, 60 k-points, 5 steps) to 1.8 min (24 atoms, 168 k-points, 5 steps) on 16 vCPUs (AMD EPYC), summing to 4.8 min.", "r²SCAN+rVV10 single point, 48 runs (light settings): from 8 s (12 atoms, 168 k-points) to 47 s (24 atoms, 120 k-points, spin-polarised) on 16 vCPUs (AMD EPYC), summing to 17 min.", "r²SCAN+rVV10 single point with band energies (24 atoms, 168 k-points, bands at 161 k-points, spin-polarised): 2.4 min on 16 vCPUs (AMD EPYC).", "r²SCAN+rVV10 single point with density of states (24 atoms, 42 k-points, 336-point k-mesh for the density of states, spin-polarised): 69 s on 16 vCPUs (AMD EPYC).", "r²SCAN+rVV10+SOC single point with density of states (24 atoms, 42 k-points, 336-point k-mesh for the density of states): 3.8 min on 16 vCPUs (AMD EPYC).", "Together these used 8.0 vCPU-hours."]}}